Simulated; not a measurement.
{"formula": "KSc(CO3)2", "space_group": "R-3", "property": "band gap", "method": {"name": "HSE06, without phonons or spin–orbit coupling, but for the values that name the coupling", "program": "dft", "known_error": "In our tests on crystals other than halides to which it gave 4 to 6 eV, HSE06 missed 14 measured band gaps by 0.4 eV on average, nearly always too narrow, and 28 edges of absorption by as much, either way."}, "notes": ["Coordinates of k are in the reciprocal axes of the conventional cell."], "caution": "The crystal's structure or ground state is in some doubt; see the notes after the results.", "structure": {"cell": {"a": 5.037, "c": 17.451}, "sites": [["K", "3a", 0, 0, 0], ["Sc", "3b", 0, 0, 0.5], ["C", "6c", 0, 0, 0.235], ["O", "18f", 0.0498, 0.4574, 0.9028]], "relaxed_in": "r²SCAN", "starting_structure": "a calculated one, made by putting other elements into a structure from the Materials Project or the Crystallography Open Database and relaxing it with the learned potential PET-OMat"}, "values": {"band_gap_eV": 5.8, "gap_type": "direct", "valence_top_at": "zone-boundary point k = (0, 0, 1.5)", "conduction_bottom_at": "zone-boundary point k = (0, 0, 1.5)", "least_direct_gap_eV": 5.8, "band_gap_with_spin_orbit_eV": 5.8}, "ground_state": {"method": "r²SCAN", "program": "dft", "energy_above_hull_meV_per_atom": 0, "band_gap_eV": 4.36, "magnetic_order": "none"}, "notes_on_the_results": {"notes": ["Spin–orbit coupling doesn't change the gap in r²SCAN on this structure, and so is taken not to change HSE06's.", "The remaining notes are on the crystal's structure and ground state.", "Learned potentials relaxed some other structures of this formula and put them higher, and DFT didn't calculate them, so one may still be lower."]}, "run_times": {"this_property": ["HSE06 single point with band energies (10 atoms, 50 k-points, bands at 2 k-points): 9 s on 16 vCPUs (AMD EPYC).", "r²SCAN+SOC single point with band energies (10 atoms, 81 k-points, with a search for the band edges over many further k-points): 8 s on 16 vCPUs (AMD EPYC).", "Together these used 4.5 vCPU-minutes.", "Of these, the runs added for a study of the band edges with spin–orbit coupling (methods run: r²SCAN+SOC) used 2.1 vCPU-minutes.", "A calculation may also rest on runs that weren't added for it."]}}